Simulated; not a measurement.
{"title": "A matched pair for the selective deposition of Mo: MoF₆, with Si(nPr)(OMe)₃ as the inhibitor, on Mo(110) and on Si₃N₄", "precursor": "MoF₆ [molybdenum hexafluoride]", "inhibitor": "Si(nPr)(OMe)₃ [trimethoxy(propyl)silane]", "co-reactant": "H₂ [hydrogen]", "series": ["Selective deposition: each precursor, after Si(nPr)(OMe)₃ [trimethoxy(propyl)silane], on two surfaces. The first is bare Mo(110), and the second is amorphous Si₃N₄ with 4.3 NH₂ and 4.3 NH per nm²", "Selective deposition: MoF₆ [molybdenum hexafluoride], after each inhibitor, on two surfaces. The first is bare Mo(110), and the second is amorphous Si₃N₄ with 4.3 NH₂ and 4.3 NH per nm²"], "method": "Plane-wave PAW DFT, on periodic slabs. Learned potentials quenched any glass and proposed the poses and paths, and r²SCAN+rVV10 refined the lowest, so it gives the structures, bond lengths and charges. The other functionals' energies are single points on those structures, with hybrids only where the slab has a gap. A lower pose or path may exist, and only a few sorts of first reaction were searched. On a layer those were up to three sorts at what is left of the surface, and one attack on the inhibitor.", "known_errors": "Such calculations failed our test of whether they predict a measured selectivity. A kinetic rule, which we fixed beforehand, turned their energies into a call of growth on one surface, on the other, or with no selectivity. It was right for 22 of 50 published cases (44%), where always saying “no selectivity” is right for 25. Of the 25 selective cases it got 6 and had 3 backwards, and it called 9 of the other 25 selective. Where all the functionals agreed it was right for 19 of 38. On 24 further cases it got 11, as does that same guess. This tests the slabs, the energies and that rule together, and says nothing of any one energy's accuracy. The simpler comparisons of rates that are given here weren't tested themselves, and neither they nor the methods' agreement should be read as a forecast of whether or where a film grows. Each surface is one small, ideal patch, which is taken to stay as it is. A rate is that of the most reactive site that was found, however scarce, so a face with few such sites can seem as reactive as one with many. Steps, grain boundaries, dirt, later reactions, the precursor's decomposition in the gas and the growth of nuclei are left out, so a ratio of first steps' rates isn't a film's selectivity. This method's transition states missed our check against measurements: r²SCAN+rVV10 put 18 of 19, mostly of small molecules on silicon and metals, lower against the gas than experiments do, and was off by 0.38 eV on average (76% of their mean size, or 3.7 decades in a rate at 250 °C), and rev-vdW-DF2 by 0.30 eV (59%). A second check judged r²SCAN+rVV10's mean errors by pass marks that we fixed beforehand. Its measurements are mostly of small molecules, and its desorptions mostly of weakly bound ones, near 200 K. The 55 free-energy barriers to desorption from metals were 22% off, mostly too high, which passes, but is no better than guessing one value for all (rev-vdW-DF2 was 30% off, mostly too low, and misses). Without Au and Ag r²SCAN+rVV10's error is 32%, which would miss. The 31 on bare oxides and graphite were 18% off, which passes (rev-vdW-DF2 was 29% off, and misses). The 20 prefactors of desorption were 1.5 decades off, mostly too high, which only just passes, but is no better than guessing one value for all. The 16 free-energy barriers to a first reaction on metals were 26% off, mostly too low, which misses (rev-vdW-DF2 was 26% off, mostly too low, and misses). The 14 free-energy barriers to a layer's decomposition on metals were 51% off, mostly too high, which misses, and is no better than guessing one value for all (rev-vdW-DF2 was 50% off, and misses). The worst was four times too high, in a perfect layer that left its fragments no free site, and 3 more layers gave no value. The 10 chances that a precursor reacts at a collision were 4.2 decades off, too high in 8, which misses, and is no better than guessing one value for all (rev-vdW-DF2 was 4.0 decades off, too high in 8, and misses). About half of those references are our estimates from the dose that saturates a face, whereas the calculation is for its best site. The 12 chances that H₂ or CH₄ reacts at a collision with a metal were 1.6 decades off, too high in 12, which passes (rev-vdW-DF2 was 1.0 decades off, too high in 10, and passes). The 43 full layers' densities were 27% off, which misses. On metals the outcome was right for 42 of 43 molecules that react on heating, and 18 of 27 that leave whole, which misses. Another 5 of its slowest cases hadn't ended. No rate was checked for a precursor of Mo, Ru or Hf, on a native oxide, or for any precursor on a layer. The Si₃N₄ slab isn't in its lowest form. The values here count from the slab as it was prepared, unless they say otherwise.", "definitions": "Energies are electronic ones, in eV, with no zero-point term. A binding energy, a top and a reaction energy count from the surface and the molecule apart, and are negative where they lie lower. A reaction's top is its highest saddle, or what stands in for one, and its products may lie higher still. Its barrier is that top above the whole molecule's bound state, as it's given. No barrier was searched between that state and the gas or a path's start, so the desorption barrier is taken as the binding's size. A reaction's values are those of the site where its path was followed, and its product may lie lower at another. A table of the fastest reaction's rates takes each method's own fastest at each temperature. But on a layer each reaction's way in from the gas was followed too, and gives the top where it's the harder step. A layer's loss counts from the intact layer, with any co-reactant apart. It's that of one of the better-held molecules, so a weaker one may go sooner, and the last ones later. A method that has no value for it is given r²SCAN+rVV10's in the fates. Those and the uptakes are a freshly dosed layer's, before any co-reactant. A star marks what is bound to the surface, and ·H a molecule or ligand that has taken up a hydrogen.", "rates": {"about": "Rates are by transition-state theory, from each named method's energies on r²SCAN+rVV10's structures, with a value for each temperature. The spread is the range of the methods' logarithms. rev-vdW-DF2 and optB88-vdW are close kin, so their agreement shows little. Gases are ideal, with their translation, rigid rotation, symmetry number and spin. Calculated vibrations are r²SCAN+rVV10's harmonic ones, of the whole molecule and of the surface's light atoms that it engages. A small imaginary one counts as real, and any under 50 cm⁻¹ is raised to that. Vibrations from the clean face are r²SCAN+rVV10's harmonic ones for the same sort of state without the inhibitor, so they leave out any entropy that crowding takes. Estimated vibrations come from a rule of ours, which turns a gas's rigid motions into soft vibrations and is fitted to calculated ones, so their prefactors are only typical ones. On 919 calculated states, most of them outside that fit, it misses the free energy's thermal part by 12% on average (about 13-fold in a rate at 280 °C), and by far more with bulky ligands, so it's shifted to match a like calculated state where there is one. Every site is taken to cover 0.2 nm², to match the calculated one, to ignore its neighbours and to trap each molecule that strikes it while it's empty. Desorption follows from that by detailed balance. “At once” marks a constant over kT/h, about 10¹³ s⁻¹, where this theory fails and no spread is given. A reaction's rate is how fast an unreacted site is converted for good, if that were its only reaction. A product can fall back until its by-product leaves, or until a further step uses it up, which is assumed to take a second. Only the time that a site spends unreacted is counted, so a rate can exceed that step's. A reaction with no barrier, whose product lies below the bound molecule, is taken straight from the gas, with no wait as that molecule, so its rate is an upper limit. A layer's group that leaves as a molecule counts as lost only once it's in the gas. An H atom that splits off an arriving molecule on a metal is assumed not to return. The rate includes the wait for a molecule, so it can't exceed the collisions, and methods that all reach that limit may still differ on the barrier. Tunnelling, other conformers and a weakly bound molecule's free gliding are left out, so the spread isn't the whole error. These are single steps on an ideal face, and not rates of growth.", "celsius": [250, 400, 550], "pressures_Pa": {"precursor": 10, "inhibitor": 100, "co-reactant": 100}}, "surfaces": {"Mo(110)": {"is": "bare Mo(110)", "work_function_eV": {"r²SCAN+rVV10": 4.74}}, "Si₃N₄": {"is": "amorphous Si₃N₄ with 4.3 NH₂ and 4.3 NH per nm²", "note": "This is one patch of 1.2 nm² of one glass, whose sites differ from each other and from other patches'. Its top has tetrahedra that share an edge, which may be unusually reactive.", "slab's_band_edges_from_the_vacuum_eV": {"r²SCAN+rVV10": {"highest_filled": -4.53, "lowest_empty": -0.76}, "HSE06-D3(BJ)": {"highest_filled": -5.15, "lowest_empty": -0.75}}}}, "precursor_on_the_clean_surfaces": {"Mo(110)": {"cell": "1.12 nm², 64 atoms before the gas, 3×3 k-points and 570 eV", "whole_molecule": {"held_by": "4 bonds between its F and the face's Mo and 2 bonds between its Mo and the face's Mo", "shortest_distances_Å": {"its F to the face's Mo": 2.07, "its Mo to the face's Mo": 3.21}, "its_most_stretched_bond": "Mo–F, by 13%", "bader_charge_of_the_bound_molecule_e": -1.64, "binding_energy_eV": {"r²SCAN+rVV10": -3.39, "rev-vdW-DF2": -2.59, "optB88-vdW": -2.79, "spread": "0.80 eV (24%)"}, "vibrations": "calculated", "desorption": {"log10_prefactor_per_second_at_400_C": 15.7, "log10_rate_constant_per_second": {"r²SCAN+rVV10": [-15.9, -8.8, -4.3], "rev-vdW-DF2": [-8.1, -2.8, 0.6], "optB88-vdW": [-10.0, -4.3, -0.7], "spread": [7.8, 6.0, 4.9]}}}, "fastest_reaction_by_r²SCAN+rVV10_at_400_C": {"equation": "MoF₆ → MoF₄* + F* + F*", "doubts": ["Some of these results are doubtful; see the notes after them."], "sort": "a reaction in which its Mo–F bond parts", "bader_charge_of_the_gas's_atoms_at_its_end_e": -3.02, "reaction_energy_eV": {"r²SCAN+rVV10": -6.16, "rev-vdW-DF2": -5.26, "optB88-vdW": -5.4, "spread": "0.90 eV (15%)"}, "vibrations": "calculated", "notes_on_the_results": {"doubts": ["No barrier was found on the path to its product, so its rate is an upper limit.", "Its reaction energy is that of a lower form of the product, to which no way was calculated."]}}, "other_reactions": [{"equation": "MoF₆ → MoF₄* + F* + F*, in which further bonds part too", "doubts": ["Some of these results are doubtful; see the notes after them."], "r²SCAN+rVV10": {"reaction_energy_eV": -6.08}, "notes_on_the_results": {"doubts": ["Bonds other than its own changed too, and the energies include that.", "Its reaction energy is that of a lower form of the product, to which no way was calculated."]}}]}, "Si₃N₄": {"cell": "1.16 nm², 105 atoms before the gas, 1×1 k-points and 570 eV", "whole_molecule": {"held_by": "1 bond between its Mo and the face's N and 4 hydrogen bonds between its F and the face's H", "shortest_distances_Å": {"its Mo to the face's N": 2.32, "its F to the face's H": 2.12}, "bader_charge_of_the_bound_molecule_e": -0.38, "binding_energy_eV": {"r²SCAN+rVV10": -1.23, "rev-vdW-DF2": -0.95, "optB88-vdW": -1.14, "HSE06-D3(BJ)": -1.15, "spread": "0.28 eV (23%)"}, "vibrations": "calculated", "desorption": {"log10_prefactor_per_second_at_400_C": 17.3, "log10_rate_constant_per_second": {"r²SCAN+rVV10": [7.0, 9.3, 10.8], "rev-vdW-DF2": [9.7, 11.4, 12.5], "optB88-vdW": [7.9, 10.0, 11.3], "HSE06-D3(BJ)": [7.8, 9.9, 11.3], "spread": [2.7, 2.1, 1.7]}}}, "fastest_reaction_by_r²SCAN+rVV10_at_400_C": {"equation": "N–H* + MoF₆ → N–MoF₅* + HF", "doubts": ["Some of these results are doubtful; see the notes after them."], "sort": "exchange of its F with the face's N–H", "lengths_at_its_top_Å": {"N–H, parting": 1.43, "Mo–F, parting": 1.9, "Mo–N, forming": 2.2}, "reaction_energy_with_the_by_product_in_the_gas_eV": {"r²SCAN+rVV10": -0.37, "rev-vdW-DF2": -0.33, "optB88-vdW": -0.47, "HSE06-D3(BJ)": -0.64, "spread": "0.31 eV (84%)"}, "desorption_barrier_of_the_by_product_eV": {"r²SCAN+rVV10": 0.44, "rev-vdW-DF2": 0.39, "optB88-vdW": 0.44, "HSE06-D3(BJ)": 0.35, "spread": "0.09 eV (20%)"}, "vibrations": "calculated", "log10_prefactor_per_second_at_400_C": 12.1, "notes_on_the_results": {"doubts": ["Another proposed path, which might be lower, came to nothing in DFT."]}}, "other_reactions": [{"equation": "MoF₆ → MoF₅* + F*, opening one of the face's Si–N bonds", "r²SCAN+rVV10": {"reaction_energy_eV": -1.85}, "notes_on_the_results": {"doubts": ["At 400 °C its product mostly falls back."]}}]}}, "inhibitor_on_the_clean_surfaces": {"Mo(110)": {"cell": "1.12 nm², 64 atoms before the gas, 3×3 k-points and 540 eV", "doubts": ["Some of these results are doubtful; see the notes after them."], "whole_molecule": {"held_by": "2 bonds between its Si and the face's Mo and 4 bonds between its O and the face's Mo", "shortest_distances_Å": {"its Si to the face's Mo": 2.6, "its O to the face's Mo": 2.15}, "its_most_stretched_bond": "Si–O, by 22%", "bader_charge_of_the_bound_molecule_e": -0.93, "binding_energy_eV": {"r²SCAN+rVV10": -2.03, "rev-vdW-DF2": -1.76, "optB88-vdW": -1.78, "spread": "0.27 eV (13%)"}, "vibrations": "calculated", "desorption": {"log10_prefactor_per_second_at_400_C": 21.2, "log10_rate_constant_per_second": {"r²SCAN+rVV10": [2.4, 6.6, 9.3], "rev-vdW-DF2": [5.0, 8.6, 10.9], "optB88-vdW": [4.8, 8.5, 10.8], "spread": [2.6, 2.0, 1.6]}}}, "fastest_reaction_by_r²SCAN+rVV10_at_400_C": {"equation": "Si(nPr)(OMe)₃ → SiC₅H₁₃O₂* + CH₂O* + H*, in which further bonds part too", "doubts": ["Some of these results are doubtful; see the notes after them."], "sort": "scission of one of its C–H bonds", "lengths_at_its_top_Å": {"C–H, parting": 1.49}, "bader_charge_of_the_gas's_atoms_at_its_end_e": -1.97, "reaction_energy_eV": {"r²SCAN+rVV10": -3.41, "rev-vdW-DF2": -3.03, "optB88-vdW": -2.95, "spread": "0.46 eV (13%)"}, "vibrations": "calculated and estimated", "log10_prefactor_per_second_at_400_C": 13.3, "notes_on_the_results": {"doubts": ["Bonds other than its own changed too, and the energies include that.", "Its reaction energy is that of a lower form of the product, to which no way was calculated."]}}, "other_reactions": [{"equation": "Si(nPr)(OMe)₃ → Si(nPr)(OMe)₂* + OMe*", "doubts": ["Some of these results are doubtful; see the notes after them."], "r²SCAN+rVV10": {"reaction_energy_eV": -3.01}, "notes_on_the_results": {"doubts": ["Another proposed path, which might be lower, came to nothing in DFT.", "Its reaction energy is that of a lower form of the product, to which no way was calculated."]}}], "notes_on_the_results": {"doubts": ["The bound molecule has a bond far longer than in the gas (Si–O, by 22%), so it's only loosely called whole."]}}, "Si₃N₄": {"cell": "1.16 nm², 105 atoms before the gas, 1×1 k-points and 540 eV", "whole_molecule": {"held_by": "3 hydrogen bonds between its O and the face's H", "shortest_distances_Å": {"its O to the face's H": 2.13}, "bader_charge_of_the_bound_molecule_e": -0.01, "binding_energy_eV": {"r²SCAN+rVV10": -0.92, "rev-vdW-DF2": -0.81, "optB88-vdW": -1.1, "HSE06-D3(BJ)": -0.98, "ωB97M-V": -1.02, "spread": "0.29 eV (32%)"}, "vibrations": "calculated", "desorption": {"log10_rate_constant_per_second": {"r²SCAN+rVV10": [11.8, "at once", "at once"], "rev-vdW-DF2": [12.9, "at once", "at once"], "optB88-vdW": [10.1, 12.2, "at once"], "HSE06-D3(BJ)": [11.3, 13.1, "at once"], "ωB97M-V": [10.9, 12.8, "at once"], "spread": [2.8, null, null]}}}, "fastest_reaction_by_r²SCAN+rVV10_at_400_C": {"equation": "N–H* + Si(nPr)(OMe)₃ → N–Si(nPr)(OMe)₂* + MeOH", "sort": "exchange of its OMe with the face's N–H", "lengths_at_its_top_Å": {"N–H, parting": 1.06, "Si–O, parting": 2.54, "H–O, forming": 1.56, "Si–N, forming": 1.83}, "reaction_energy_with_the_by_product_in_the_gas_eV": {"r²SCAN+rVV10": -0.14, "rev-vdW-DF2": -0.08, "optB88-vdW": -0.25, "HSE06-D3(BJ)": -0.33, "ωB97M-V": -0.2, "spread": "0.25 eV (179%)"}, "desorption_barrier_of_the_by_product_eV": {"r²SCAN+rVV10": 0.53, "rev-vdW-DF2": 0.48, "optB88-vdW": 0.59, "HSE06-D3(BJ)": 0.5, "ωB97M-V": 0.55, "spread": "0.11 eV (21%)"}, "vibrations": "calculated", "log10_prefactor_per_second_at_400_C": 10.9}}}, "inhibitor_layers": {"Mo(110)": {"form": "a layer of SiC₅H₁₃O₂ and CH₂O from Si(nPr)(OMe)₃, held by Si–Mo and O–Mo bonds (Si(nPr)(OMe)₃ → SiC₅H₁₃O₂* + CH₂O* + ½ H₂)", "doubts": ["Some of these results are doubtful; see the notes after them."], "molecules_in_the_cell": 3, "molecules_per_nm2": 2.0, "height_Å": 6.0, "bonds_to_the_face_of_its_largest_fragment": {"Si–Mo": {"for_each_molecule": 1.0, "mean_Å": 2.5}, "O–Mo": {"for_each_molecule": 1.7, "mean_Å": 2.25}}, "share_of_the_face_hidden_from_above": 0.97, "widest_opening_from_above_Å": 0.8, "widest_opening_with_one_missing_Å": 4.0, "energy_of_adding_the_first_eV": {"r²SCAN+rVV10": -2.9, "rev-vdW-DF2": -2.66, "optB88-vdW": -2.62, "spread": "0.28 eV (10%)"}, "loss_by_heat": {"equation": "C₅H₁₃O₂Si* → C₃H₇* + C₂H₆O₂Si*", "doubts": ["Some of these results are doubtful; see the notes after them."], "reaction_energy_eV": {"r²SCAN+rVV10": 0.28, "rev-vdW-DF2": 0.32, "optB88-vdW": 0.47, "spread": "0.19 eV (68%)"}, "vibrations": "calculated and estimated", "log10_rate_of_crossing_its_top_per_molecule_per_second": {"r²SCAN+rVV10": [6.9, 8.1], "rev-vdW-DF2": [5.3, 7.1, 8.2], "optB88-vdW": [4.3, 6.2, 7.5]}, "notes_on_the_results": {"doubts": ["By r²SCAN+rVV10 at 400 °C its product mostly falls back, so its rate of crossing is an upper limit on its decomposing by this path.", "A stretch of its way has no located saddle, and a higher one may lie there.", "In C₅H₁₃O₂Si* → C₃H₇* + C₂H₆O₂Si* nothing was followed to the gas. Its products lie where the path ended, which may be far above their lowest places. So the molecule may decompose nearly as fast as it crosses that top.", "Its molecules also rest on the face by a fully bonded N, O or S. Scissions at that atom weren't searched, so the layer may go far sooner than this."]}}, "loss_by_H₂": {"equation": "C₅H₁₃O₂Si* + H₂ → C₅H₁₄O₂Si + H*", "doubts": ["An estimate of a top's vibrations is raised by 0.07 eV at 500 K, which is the median excess of the calculated ones in like losses.", "Some of these results are doubtful; see the notes after them."], "reaction_energy_with_the_by_product_in_the_gas_eV": {"r²SCAN+rVV10": 1.07, "rev-vdW-DF2": 1.0, "optB88-vdW": 1.25, "spread": "0.25 eV (23%)"}, "vibrations": "calculated and estimated", "log10_rate_per_molecule_per_second": {"r²SCAN+rVV10": [-6.3, -3.9, -2.4], "rev-vdW-DF2": [-6.1, -3.8, -2.3], "optB88-vdW": [-6.0, -3.7, -2.2], "spread": [0.3, 0.2, 0.2]}, "notes_on_the_results": {"doubts": ["Its top has no imaginary vibration among the atoms that were moved, so it's very flat, or needs more of the face to move.", "Its saddle is very loose, or another motion's.", "A path with a saddle 1.15 eV lower was passed over, for its poorer product or its other stages.", "The layer is crowded, in that its weakest molecule gains 1.0 eV less than a lone one in r²SCAN+rVV10. Any one molecule's loss can relieve that, so a fast loss may only thin the layer."]}}, "notes_on_the_results": {"doubts": ["A lone molecule's first product reacted further as DFT relaxed it, and the layer is of what it became. In a crowded layer that might not happen.", "The program warned of the cell with 4 molecules (density in vacuum)."]}}, "Si₃N₄": {"no_layer": "No layer was built, since by r²SCAN+rVV10 the whole molecule leaves within a second even at 100 °C, and no reaction that was found would leave a lasting product within an hour at 1 kPa and up to 400 °C."}}, "precursor_on_a_full_layer": {"Mo(110)": {"note": "These take the layer as given, though r²SCAN+rVV10 doesn't show it to stay at 250 or 400 or 550 °C.", "cell": "1.54 nm², with 163 atoms in the slab and its layer, 2×2 k-points and a cutoff of 570 eV", "doubts": ["Some of these results are doubtful; see the notes after them."], "not_searched": ["No further reaction was searched, since in the learned potential the precursor reacts freely with the face itself."], "whole_molecule": {"held_by": "the charge that it has traded with the surface, with no bond or hydrogen bond, going by distances", "shortest_distances_Å": {"its F to an inhibitor's H": 2.16}, "height_of_its_Mo_above_the_undisturbed_layer's_highest_heavy_atom_Å": 0.1, "bader_charge_of_the_bound_molecule_e": -0.97, "binding_energy_eV": {"r²SCAN+rVV10": -2.12, "rev-vdW-DF2": -1.72, "optB88-vdW": -2.03, "spread": "0.40 eV (19%)"}, "vibrations": "estimated", "desorption": {"log10_prefactor_per_second_at_400_C": 15.3, "log10_rate_constant_per_second": {"r²SCAN+rVV10": [-3.8, 0.5, 3.2], "rev-vdW-DF2": [0.1, 3.5, 5.6], "optB88-vdW": [-2.9, 1.2, 3.8], "spread": [3.9, 3.0, 2.4]}}}, "notes_on_the_results": {"doubts": ["The bound precursor is partly or wholly an ion, with no bond to the face or the layer. Such ions repel, so this binding holds only for about one to a cell, and doesn't show that they would fill the sites. No hybrid checked that transfer of charge, which semilocal functionals tend to overstate."]}}}, "comparison": {"about": "These are calculated steps on ideal slabs, and no forecast of whether or where a film grows, even where the methods agree. A rule that we built on such steps called 22 of 50 published cases of selective deposition rightly (44%), where always saying “no selectivity” gets 25. What follows comes from the same states as the rates above. The precursor's uptake is how often an empty site gains it for at least a second. Where the bound molecule stays that long, every collision is assumed to count, less any that a calculated saddle before that state turns back. Otherwise it's the collisions times the chance of its likeliest reaction that leaves its central atom there. It has a range where a product can fall back or carry that atom off, or where the whole molecule, if it ignored its neighbours, would fill most sites but leaves within a second, as the further step that uses that state up takes a second or no time. Where r²SCAN+rVV10 has a by-product leave within that second, its calculated exit is the further step, and gives no range. By our own criterion the inhibitor stays where a lone molecule takes the layer's form within 100 s at 100 Pa, and then can't return to the gas within a second. A form that loses an H to a metal, or an acidic one to a bare metallic nitride's N or a metal's adsorbed O (whose hop to the metal is assumed), stays instead unless it's over 0.2 eV uphill in free energy, with that H adsorbed or gone as H₂ at 0.1 Pa, and always where we lack the H's energy. The layer is then taken to be complete, unless heat removes one of its molecules, or takes one over the top of a scission on a metal (other than a β hydrogen's), within a second, which may only thin it, and the precursor then has no rate. Nor has it where a form that wouldn't last crosses such a top, or loses one of two fragments other than H, sooner than it returns to the gas. Otherwise, where no form stays the surface is taken to be clean, though a few molecules may still break there, and where only another form does, whose layer wasn't calculated, the precursor has no rate. A layer is full by our own cut-off on what a further molecule gains, and a missing molecule's site is as it was before the inhibitor came. Further bonds, cross-links and reactions of a molecule's leftover ligands are left out, and only a few sorts of loss were searched. A form that has given off a by-product is assumed not to return, though on a hydroxylated oxide it might, by taking a neighbouring OH's proton.", "the_inhibitor's_fate": {"Mo(110)": {"note": "These leave out a possible way of decomposing, which wasn't searched.", "r²SCAN+rVV10": ["thins or decomposes", "thins or decomposes", "thins or decomposes"], "rev-vdW-DF2": ["thins or decomposes", "thins or decomposes", "thins or decomposes"], "optB88-vdW": ["thins or decomposes", "thins or decomposes", "thins or decomposes"]}, "Si₃N₄": {"r²SCAN+rVV10": ["reacts too slowly to stay", "reacts too slowly to stay", "reacts too slowly to stay"], "rev-vdW-DF2": ["reacts too slowly to stay", "reacts too slowly to stay", "reacts too slowly to stay"], "optB88-vdW": ["reacts too slowly to stay", "reacts too slowly to stay", "reacts too slowly to stay"], "HSE06-D3(BJ)": ["reacts too slowly to stay", "reacts too slowly to stay", "reacts too slowly to stay"], "ωB97M-V": ["reacts too slowly to stay", "reacts too slowly to stay", "reacts too slowly to stay"]}}, "log10_of_the_precursor's_uptake_on_Mo(110)_over_that_on_Si₃N₄": {"without the inhibitor": {"r²SCAN+rVV10": [0.2, 1.0, 1.7], "rev-vdW-DF2": [2.2, 2.9, 3.3], "optB88-vdW": [0.5, 1.8, "1.4 to 2.4"], "spread": [2.0, 1.9, 1.9]}}, "at_400_C": {"the inhibitor": "By r²SCAN+rVV10, on Mo(110) the inhibitor thins or decomposes, and on Si₃N₄ it reacts too slowly to stay. On Mo(110) heat breaks up a better-held molecule of the layer in very roughly 10^-7 s (C₅H₁₃O₂Si* → C₃H₇* + C₂H₆O₂Si*, +0.3 eV), though its fragments may rejoin. What that leaves can differ from the calculated gap. On Mo(110) the layer is of what a lone molecule went on to become (Si(nPr)(OMe)₃ → SiC₅H₁₃O₂* + CH₂O* + ½ H₂) after scission of one of its C–H bonds, which might not happen in a crowd.", "without the inhibitor": "By r²SCAN+rVV10, on Mo(110) the precursor binds by 3.4 eV and stays, and is assumed to be taken up at every collision, which is an upper limit, as any barrier on its way in is left out. On Si₃N₄ the precursor is taken up by reacting (N–H* + MoF₆ → N–MoF₅* + HF), at about 10^3 s⁻¹. Its calculated uptake is at least tenfold faster on Mo(110) by all 3 methods. It's over 1 s⁻¹ on both by all 3 methods."}}, "run_times": {"about": "Measured hours of all the calculations that this pair draws on, most of which other records share. A card is a GPU.", "programs": ["dft", "dft", "PET-MAD-S 1.6.0", "dft-python", "simple-dftd3 1.7"], "r²SCAN+rVV10": {"core_hours": 2695.78, "card_hours": 0.33}, "rev-vdW-DF2": {"core_hours": 210.89}, "optB88-vdW": {"core_hours": 201.17}, "HSE06-D3(BJ)": {"core_hours": 0.92, "card_hours": 0.08}, "ωB97M-V": {"core_hours": 0.09, "card_hours": 0.05}, "searches, and other runs": {"core_hours": 420.08, "card_hours": 0.16}}}